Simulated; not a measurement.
{"formula": "C12H15ClN4O7", "space_group": "P-1", "property": "relaxed structure and formation energy", "method": {"name": "r²SCAN+rVV10", "program": "dft", "known_error": "On molecular and organic crystals with hydrogen in our tests, none with a Hubbard U, it put 14 formation energies 0.1 eV per atom below their measured enthalpies, and made volumes 5% too small, on average. Its competing phases and elements may have used any of our builds. Put on one zero, their energies agreed within 0.13 meV per atom in nine of ten, but about one magnetic run in fifty ended in another state."}, "notes": ["The hull is built from a list of measured and predicted phases of these elements, in the same method. Most of those were relaxed by a learned potential and then loosely by DFT, which in a few left the potential's cell as it was.", "The formation energy leaves out zero-point energy, which matters with so much hydrogen, and in our tests those of compounds rich in N–H bonds lay 0.06 to 0.19 eV per atom below their measured enthalpies.", "The cohesive energy is relative to free atoms, and not to free molecules.", "An organic compound can lie far above the hull and still keep, since its bonds change only over high barriers.", "The groups are judged by their atoms' distances, and leave out bonds to metals.", "A label such as C1 counts that element's sites, in the structure's order.", "The formation energy is relative to graphite, H₂ molecules, O₂ molecules, N₂ molecules and Cl₂ molecules.", "Our list of phases has no other structure of this formula, so none was compared."], "caution": "Some of these results are doubtful; see the notes after them.", "structure": {"cell": {"a": 7.246, "b": 9.619, "c": 10.401, "alpha": 92.64, "beta": 92.53, "gamma": 94.96}, "sites": [["C", "2i", 0.0006, 0.3213, 0.2933], ["C", "2i", 0.0604, 0.4545, 0.3431], ["C", "2i", 0.1745, 0.7014, 0.767], ["C", "2i", 0.2061, 0.4576, 0.7263], ["C", "2i", 0.2369, 0.8499, 0.809], ["C", "2i", 0.2373, 0.0325, 0.9785], ["C", "2i", 0.2477, 0.4789, 0.41], ["C", "2i", 0.2814, 0.5883, 0.7785], ["C", "2i", 0.3112, 0.333, 0.7363], ["C", "2i", 0.4291, 0.5275, 0.1436], ["C", "2i", 0.4677, 0.6033, 0.8434], ["C", "2i", 0.4865, 0.3461, 0.7996], ["H", "2i", 0.0782, 0.6222, 0.0673], ["H", "2i", 0.0892, 0.2367, 0.3009], ["H", "2i", 0.1158, 0.3718, 1.005], ["H", "2i", 0.1044, 0.2116, 0.6374], ["H", "2i", 0.1173, 0.8186, 0.9766], ["H", "2i", 0.1767, 0.8891, 0.5551], ["H", "2i", 0.1598, 0.1077, 0.9284], ["H", "2i", 0.2009, 0.9477, 0.4221], ["H", "2i", 0.2047, 0.0364, 0.0797], ["H", "2i", 0.2201, 0.6889, 0.4426], ["H", "2i", 0.2901, 0.1228, 0.696], ["H", "2i", 0.3261, 0.188, 0.3833], ["H", "2i", 0.3846, 0.0628, 0.9717], ["H", "2i", 0.4283, 0.6236, 0.5011], ["H", "2i", 0.4448, 0.0809, 0.3208], ["O", "2i", 0.0183, 0.3165, 0.9529], ["O", "2i", 0.1364, 0.8702, 0.4653], ["O", "2i", 0.2736, 0.5139, 0.0856], ["O", "2i", 0.3115, 0.9267, 0.7285], ["O", "2i", 0.3222, 0.0905, 0.3528], ["O", "2i", 0.3461, 0.379, 0.419], ["O", "2i", 0.4586, 0.2846, 0.115], ["N", "2i", 0.0407, 0.4367, 0.6656], ["N", "2i", 0.1909, 0.8913, 0.9246], ["N", "2i", 0.2325, 0.2146, 0.6832], ["N", "2i", 0.2992, 0.6071, 0.4563], ["Cl", "2i", 0.3877, 0.7977, 0.198]], "relaxed_in": "r²SCAN+rVV10", "before_relaxation": {"source": "a measured one from the Crystallography Open Database", "space_group": "P-1", "cell": {"a": 7.426, "b": 9.707, "c": 10.579, "alpha": 92.61, "beta": 94.56, "gamma": 94.16}, "sites": [["C", "2i", 0.0002, 0.3172, 0.2978], ["C", "2i", 0.0603, 0.4504, 0.3442], ["C", "2i", 0.1727, 0.705, 0.763], ["C", "2i", 0.2045, 0.4625, 0.7269], ["C", "2i", 0.2339, 0.8529, 0.806], ["C", "2i", 0.2379, 0.0315, 0.9757], ["C", "2i", 0.2478, 0.4761, 0.4098], ["C", "2i", 0.2786, 0.5927, 0.7768], ["C", "2i", 0.3096, 0.338, 0.7388], ["C", "2i", 0.4306, 0.5232, 0.1465], ["C", "2i", 0.4643, 0.6069, 0.8419], ["C", "2i", 0.484, 0.3514, 0.7989], ["H", "2i", 0.07, 0.637, 0.068], ["H", "2i", 0.078, 0.243, 0.3072], ["H", "2i", 0.094, 0.36, 0.999], ["H", "2i", 0.117, 0.223, 0.6584], ["H", "2i", 0.135, 0.834, 0.9584], ["H", "2i", 0.162, 0.892, 0.537], ["H", "2i", 0.173, 0.098, 0.934], ["H", "2i", 0.184, 0.939, 0.422], ["H", "2i", 0.211, 0.0367, 0.0599], ["H", "2i", 0.23, 0.669, 0.4427], ["H", "2i", 0.284, 0.136, 0.6985], ["H", "2i", 0.341, 0.167, 0.383], ["H", "2i", 0.361, 0.058, 0.9673], ["H", "2i", 0.399, 0.618, 0.483], ["H", "2i", 0.44, 0.079, 0.319], ["O", "2i", 0.012, 0.3149, 0.9579], ["O", "2i", 0.1329, 0.8733, 0.4548], ["O", "2i", 0.2757, 0.5093, 0.0908], ["O", "2i", 0.3044, 0.9299, 0.729], ["O", "2i", 0.3369, 0.0882, 0.3542], ["O", "2i", 0.3462, 0.378, 0.4197], ["O", "2i", 0.4645, 0.2826, 0.1155], ["N", "2i", 0.0394, 0.4405, 0.6667], ["N", "2i", 0.1916, 0.8914, 0.92], ["N", "2i", 0.2291, 0.2197, 0.6896], ["N", "2i", 0.2966, 0.6042, 0.4537], ["Cl", "2i", 0.3928, 0.793, 0.1962]]}}, "values": {"formation_energy_eV_per_atom": -0.479, "energy_above_hull_meV_per_atom": 197, "cohesive_energy_eV_per_atom": 4.79, "band_gap_eV": 1.57, "gap_is_direct": true, "least_direct_gap_eV": 1.57, "density_g_per_cm3": 1.67, "volume_Å3_per_atom": 9.24, "magnetic_order": "none", "covalent_groups_of_non_metals_per_formula_unit": {"C12H9ClN4O4": 1, "H2O": 3}, "dimensions_of_bonding": 0, "is_polar": false, "nearest_neighbours_Å": {"H–O": 0.97, "H–N": 1.02, "C–H": 1.08, "C–O": 1.21, "C–N": 1.31, "C–C": 1.39, "C–Cl": 1.72}, "neighbours": {"C1": "1 H at 1.08 Å and 2 C at 1.39 Å (C–C–C 119°)", "C2, C4 and C9": "1 N at 1.31 to 1.33 Å and 2 C at 1.39 to 1.49 Å", "C3 and C8": "3 C at 1.39 to 1.50 Å", "C5 and C7": "1 O at 1.25 Å, 1 N at 1.31 to 1.32 Å (O–C–N 124 to 126°) and 1 C at 1.49 to 1.50 Å", "C6": "3 H at 1.09 Å and 1 N at 1.45 Å", "C10 and C11": "1 O at 1.21 to 1.25 Å and 2 C at 1.41 to 1.53 Å", "C12": "2 C at 1.40 and 1.41 Å (124° apart) and 1 Cl at 1.72 Å", "H1, H3, H8, H12 and H15": "1 O at 0.97 to 0.98 Å, facing 1 O at 1.77 to 1.87 Å (O–H···O 165 to 177°)", "H2, H7, H9 and H13": "1 C at 1.08 to 1.09 Å", "H4": "1 N at 1.02 Å, facing 1 O at 2.08 Å (N–H···O 159°)", "H5, H10, H11 and H14": "1 N at 1.02 to 1.03 Å, facing 1 O at 1.77 to 1.95 Å (N–H···O 159 to 173°)", "H6": "1 O at 0.97 Å, facing 1 O at 2.01 Å (O–H···O 169°)", "O1, O2 and O5": "2 H at 0.97 to 0.98 Å (103 to 107° apart)", "O3, O4, O6 and O7": "1 C at 1.21 to 1.25 Å", "N1": "2 C at 1.33 Å (118° apart)", "N2": "1 H at 1.03 Å and 2 C at 1.31 and 1.45 Å (C–N–C 123°)", "N3 and N4": "2 H at 1.02 Å (119 to 121° apart) and 1 C at 1.31 to 1.32 Å", "Cl": "1 C at 1.72 Å"}, "lowest_mixture_of_other_formulas": [{"formula": "NH4HCO3", "space_group": "Pccn", "share_of_atoms": 0.513, "formation_energy_eV_per_atom": -0.965, "structure_is_from": "the Materials Project"}, {"formula": "C", "share_of_atoms": 0.231}, {"formula": "NH4Cl", "space_group": "P-43m", "share_of_atoms": 0.154, "formation_energy_eV_per_atom": -0.706, "structure_is_from": "the Materials Project"}, {"formula": "C3H3O3N3", "space_group": "C2/c", "share_of_atoms": 0.103, "formation_energy_eV_per_atom": -0.711, "structure_is_from": "the Materials Project"}], "energy_above_that_mixture_meV_per_atom": 197}, "measured": ["Measured at 100 K: a = 7.426 Å, b = 9.707 Å, c = 10.579 Å, α = 92.61°, β = 94.56° and γ = 94.16° (Pan et al., Organic letters, 2012; COD 1507643). The relaxed volume is 4.8% smaller. In the measured cell, the relaxed fractional coordinates put every atom but H within 0.12 Å of its measured place, and every H within 0.29 Å. A measured place of H is often rough, above all where it was found with X-rays, which hardly see H and put it too near the atom that it is bonded to."], "notes_on_the_results": {"notes": ["DFT reaches this structure both by itself and after a learned potential has taken the relaxation's first steps. No distortion of lower symmetry was looked for, except any that an order of spins or orbitals brings, so the crystal may be unstable against one.", "The strongest bonds, judged by their lengths, form separate C₁₂H₉O₄N₄Cl and H₂O groups, and the shortest contact between those is H–O at 1.77 Å. That joins two of one kind of part, and not parts of different kinds. Between atoms other than H it is O–O at 2.75 Å.", "No moments survive from a start with parallel spins.", "The band gap is direct, at the zone-boundary point k = (0.5, 0, 0). The valence bands are as high at the zone-boundary point k = (−0.5, 0.5, 0.5), to within 0.01 eV. Here k is in the reciprocal axes of the conventional cell.", "In our tests on crystals of molecules, so narrow a gap in r²SCAN+rVV10 was typically 25 to 40% narrower than HSE06's, which may itself be too narrow."]}, "run_times": {"relaxation_and_ground_state": ["The learned potential PET-MAD, first guess at the structure, which DFT may not use (78 atoms): 66 s on 4 vCPUs (AMD EPYC).", "r²SCAN+rVV10 single point, 2 runs (78 atoms, 12 k-points, spin-polarised): 12 to 27 s each on 16 vCPUs.", "r²SCAN+rVV10 relaxation, 4 runs (78 atoms): from 21 s (8 k-points, 8 steps) to 51 s (12 k-points, 13 steps) on 16 vCPUs (Intel Xeon), summing to 2.5 min.", "r²SCAN+rVV10 single point with band energies, 2 runs (78 atoms, 18 k-points): 39 s (bands at 55 k-points) and 44 s (bands at 66 k-points) on 16 vCPUs (Intel Xeon).", "Together these used 78 vCPU-minutes."]}}